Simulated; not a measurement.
{"formula": "TbScO3", "space_group": "Pnma", "property": "the band gap in the modified Becke–Johnson potential, a semilocal stand-in for a hybrid", "method": {"name": "the mBJ potential, starting from the crystal as relaxed in r²SCAN", "program": "VASP 6.6.1", "run_in": "mBJ", "in_general": "Tran and Blaha's potential (2009) is made for gaps. It is self-consistent on the ground state's structure and magnetic order, without spin–orbit coupling. In our tests against measured gaps, it erred by 0.2 eV without bias for 29 common s–p semiconductors, where r²SCAN was 0.55 too low. mBJ averaged 0.7 too low for wide-gap insulators, 0.4 for empty d shells and 1.3 for copper(I). Open d shells can be far off. VASP gives the potential and its levels, and our own scripts find the band edges.", "caveats": ["The authors of mBJ fitted its two parameters to the measured band gaps of 23 solids, and this crystal may have been among them.", "Our PAW files hold the 4f electrons of Tb in the core, as those of a trivalent ion, so its 4f moments and levels are left out unless a method treats that shell by name."]}, "values": {"band_gap_in_mBJ_in_eV": 5.51, "excess_of_the_least_direct_gap_over_the_band_gap_in_mBJ_in_eV": 0}, "structure": {"cell": {"a": 5.726, "b": 7.915, "c": 5.434}, "sites": [["Tb", "4c", 0.063, 0.25, 0.4802], ["Sc", "4a", 0, 0, 0], ["O", "4c", 0.4464, 0.25, 0.627], ["O", "8d", 0.1945, 0.5664, 0.6919]], "relaxed_in": "r²SCAN", "starting_structure": "a measured one from the Crystallography Open Database"}, "notes_on_the_results": {"notes": ["Band gap in mBJ, by VASP, on the structure that r²SCAN gave: 5.51 eV, direct, at Γ.", "The potential's strength c, which follows from the cell's mean of |∇ρ|/ρ, is 1.41. Becke and Johnson's own potential has c = 1.", "Band gap in r²SCAN itself, by our DFT code in the ground state: 5.07 eV, direct, at Γ."]}, "run_times": {"this_calculation": ["VASP, mBJ ground state and band-edge search (20 atoms, 36 k-points): 5.1 min on 16 vCPUs (AMD EPYC)."]}}